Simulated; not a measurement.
{"formula": "Sr4NF5", "space_group": "Immm", "property": "Bader charges", "method": {"name": "r²SCAN, with Bader's analysis of the density", "program": "our DFT code", "known_error": "In our tests on over 100 crystals, our DFT code's and VASP's mean charges of an element differed by 0.01 e in the median, and by about 0.3 e at most, in perchlorates, where our DFT code's match a calculation with all the electrons."}, "notes": ["Sites are numbered by element in the order of the structure's list, and are given only where an element's atoms differ by 0.05 e or more.", "A Bader charge is not an oxidation state: in a salt it's usually smaller, and in an alloy it also counts how the atoms share the space.", "Our own script averages the atoms' charges, and gives any maximum of the density on a bond between two like atoms of a non-metal or metalloid to those atoms.", "The remaining notes are on the crystal's structure and ground state.", "The gap of a halide in r²SCAN is typically 25 to 35% too narrow, by our tests."], "structure": {"cell": {"a": 3.83, "b": 6.911, "c": 13.819}, "sites": [["Sr", "4g", 0, 0.2524, 0], ["Sr", "4i", 0, 0, 0.3065], ["N", "2c", 0.5, 0.5, 0], ["F", "2b", 0, 0.5, 0.5], ["F", "8l", 0, 0.2699, 0.1772]], "relaxed_in": "r²SCAN", "starting_structure": "a calculated one from the Alexandria database"}, "values": {"mean_charges_e": {"Sr": 1.59, "N": -2.0, "F": -0.87}, "charges_of_unlike_sites_e": {"Sr1": 1.54, "Sr2": 1.64}, "mean_basin_volumes_Å3": {"Sr": 17.7, "N": 21.6, "F": 17.4}}, "ground_state": {"method": "r²SCAN", "program": "our DFT code", "energy_above_hull_meV_per_atom": 54, "magnetic_order": "none"}, "run_times": {"this_property": ["Our DFT code, r²SCAN single point with Bader charges (10 atoms, 240 k-points): 11 s on 4 vCPUs (AMD EPYC)."]}}